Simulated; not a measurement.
{"formula": "HfTi5", "space_group": "P-62m", "property": "relaxed structure and formation energy", "method": {"name": "r²SCAN", "program": "dft", "known_error": "On alloys and other crystals with few anions or none in our tests, it missed measured formation enthalpies by 0.05 eV per atom and volumes by 1.5% on average. Its competing phases and elements may have used any of our builds. Put on one zero, their energies agreed within 0.13 meV per atom in nine of ten, but about one magnetic run in fifty ended in another state."}, "notes": ["A learned potential took the relaxation's first steps, and DFT finished it. No distortion of lower symmetry was looked for, except any that an order of spins or orbitals brings, so the crystal may be unstable against one.", "The values with spin–orbit coupling rest on a further run, with no atom moved. All the others leave it out.", "The hull is built from a list of measured and predicted phases of these elements, in the same method. Most of those were relaxed by a learned potential and then loosely by DFT, which in a few left the potential's cell as it was.", "In our tests the cohesive energies of 22 transition metals missed by 0.4 eV per atom on average, and a compound carries its elements' errors in proportion.", "The states at the Fermi level are averaged over about 0.1 eV.", "A label such as Ti1 counts that element's sites, in the structure's order.", "The formation energy is relative to hcp Hf and ω-Ti (lower in r²SCAN than its usual form).", "Our list of phases has no other structure of this formula, so none was compared."], "values": {"formation_energy_eV_per_atom": 0.031, "energy_above_hull_meV_per_atom": 39, "cohesive_energy_eV_per_atom": 4.93, "band_gap_eV": 0.0, "states_at_fermi_level_per_eV_per_atom": 0.89, "unenhanced_sommerfeld_coefficient_mJ_per_K2_per_mol_of_atoms": 2.1, "density_g_per_cm3": 6.37, "volume_Å3_per_atom": 18.16, "magnetic_order": "none", "formation_energy_with_spin_orbit_eV_per_atom": 0.028, "band_gap_with_spin_orbit_eV": 0.0, "states_at_fermi_level_with_spin_orbit_per_eV_per_atom": 0.89, "dimensions_of_bonding": 3, "is_polar": false, "nearest_neighbours_Å": {"Ti–Ti": 2.89, "Hf–Ti": 2.96}, "neighbours": {"Hf": "12 Ti (6 at 2.96 and 6 at 2.99 Å) [anticuboctahedron]", "Ti1": "9 Ti (6 at 2.89 and 3 at 2.99 Å) and 3 Hf at 2.99 Å [anticuboctahedron]", "Ti2": "10 Ti (4 at 2.89, 4 at 2.92 and 2 at 3.13 Å) and 2 Hf at 2.96 Å [anticuboctahedron]"}, "lowest_mixture_of_other_formulas": [{"formula": "HfTi2", "space_group": "P6/mmm", "share_of_atoms": 0.5, "formation_energy_eV_per_atom": -0.017, "structure_is_from": "OQMD"}, {"formula": "Ti", "share_of_atoms": 0.5}], "energy_above_that_mixture_meV_per_atom": 39}, "structure": {"cell": {"a": 5.18, "c": 4.69}, "sites": [["Hf", "1a", 0, 0, 0], ["Ti", "2c", "1/3", "2/3", 0], ["Ti", "3g", 0.3491, 0, 0.5]], "relaxed_in": "r²SCAN", "before_relaxation": {"source": "a calculated one from the Open Quantum Materials Database", "space_group": "P-62m", "cell": {"a": 5.167, "c": 4.673}, "sites": [["Hf", "1a", 0, 0, 0], ["Ti", "2c", "1/3", "2/3", 0], ["Ti", "3g", 0.351, 0, 0.5]]}}, "notes_on_the_results": {"notes": ["The relaxed crystal is itself among the listed phases, one from OQMD.", "No lower state came from starting with parallel or opposed spins."]}, "run_times": {"relaxation_and_ground_state": ["The learned potential PET-MAD, first guess at the structure, which DFT may not use (6 atoms): 11 s on 4 vCPUs (AMD EPYC).", "r²SCAN single point, 17 runs: from 9 s (6 atoms, 384 k-points, light settings) to 57 s (6 atoms, 392 k-points, spin-polarised, light settings) on 4 vCPUs (AMD EPYC), summing to 7.2 min.", "r²SCAN single point (12 atoms, 192 k-points, spin-polarised, light settings): 23 s on 16 vCPUs (AMD EPYC).", "r²SCAN relaxation (6 atoms, 392 k-points, 5 steps): 18 s on 4 vCPUs (AMD EPYC).", "r²SCAN single point with band energies (6 atoms, 576 k-points, bands at 188 k-points): 19 s on 4 vCPUs (AMD EPYC).", "r²SCAN single point with density of states (6 atoms, 6×6×6 k-mesh, 12×12×12 k-mesh for the density of states): 12 s on 4 vCPUs (AMD EPYC).", "r²SCAN+SOC single point with density of states (6 atoms, 6×6×6 k-mesh, 12×12×12 k-mesh for the density of states): 19 s on 16 vCPUs (AMD EPYC).", "Together these used 44 vCPU-minutes."]}}